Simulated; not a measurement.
{"formula": "NiHf2N2", "space_group": "I4/mmm", "property": "relaxed structure and formation energy", "method": {"name": "r²SCAN", "program": "dft", "known_error": "On compounds other than oxides and halides in our tests, it missed measured formation enthalpies by 0.06 eV per atom and volumes by 1.6% on average. Its competing phases and elements may have used any of our builds. Put on one zero, their energies agreed within 0.13 meV per atom in nine of ten, but about one magnetic run in fifty ended in another state."}, "notes": ["A learned potential took the relaxation's first steps, and DFT finished it. No distortion of lower symmetry was looked for, except any that an order of spins or orbitals brings, so the crystal may be unstable against one.", "The values with spin–orbit coupling rest on a further run, with no atom moved. All the others leave it out.", "The hull is built from a list of measured and predicted phases of these elements, in the same method. Most of those were relaxed by a learned potential and then loosely by DFT, which in a few left the potential's cell as it was.", "In our tests the cohesive energies of 22 transition metals missed by 0.4 eV per atom on average, and a compound carries its elements' errors in proportion.", "The states at the Fermi level are averaged over about 0.1 eV.", "Our list of phases has no other structure of this formula, so none was compared."], "values": {"formation_energy_eV_per_atom": -1.56, "energy_above_hull_meV_per_atom": 0, "cohesive_energy_eV_per_atom": 6.95, "band_gap_eV": 0.0, "states_at_fermi_level_per_eV_per_atom": 0.33, "unenhanced_sommerfeld_coefficient_mJ_per_K2_per_mol_of_atoms": 0.78, "density_g_per_cm3": 12.62, "volume_Å3_per_atom": 11.68, "magnetic_order": "none", "formation_energy_with_spin_orbit_eV_per_atom": -1.556, "band_gap_with_spin_orbit_eV": 0.0, "states_at_fermi_level_with_spin_orbit_per_eV_per_atom": 0.34, "dimensions_of_bonding": 3, "is_polar": false, "nearest_neighbours_Å": {"Ni–N": 1.93, "Hf–N": 2.23}, "neighbours": {"Ni": "2 N at 1.93 Å (180° apart) and 8 Hf at 2.80 Å", "Hf": "5 N (1 at 2.23 and 4 at 2.25 Å), 4 Ni at 2.80 Å and 9 Hf (4 at 3.16, 4 at 3.33 and 1 at 3.38 Å)", "N": "1 Ni at 1.93 Å and 5 Hf (1 at 2.23 and 4 at 2.25 Å)"}, "shortest_distances_of_other_pairs_Å": {"Ni–Ni": 3.16}, "lowest_mixture_of_other_formulas": [{"formula": "HfN", "space_group": "P6_3/mmc", "share_of_atoms": 0.8, "formation_energy_eV_per_atom": -1.918, "structure_is_from": "OQMD"}, {"formula": "Ni", "share_of_atoms": 0.2}], "energy_above_that_mixture_meV_per_atom": -25}, "structure": {"cell": {"a": 3.159, "c": 11.702}, "sites": [["Ni", "2a", 0, 0, 0], ["Hf", "4e", 0, 0, 0.3554], ["N", "4e", 0, 0, 0.1646]], "relaxed_in": "r²SCAN", "before_relaxation": {"source": "a calculated one, made by putting other elements into a structure from the Materials Project or the Crystallography Open Database and relaxing it with the learned potential PET-OMat", "space_group": "I4/mmm", "cell": {"a": 3.165, "c": 11.725}, "sites": [["Ni", "2a", 0, 0, 0], ["Hf", "4e", 0, 0, 0.3527], ["N", "4e", 0, 0, 0.1648]]}}, "notes_on_the_results": {"notes": ["Through its 5 N, Hf shares edges with 8 Hf, and corners with 4 Hf (Hf–N–Hf 168°). That count leaves out Ni.", "The formation energy is relative to ferromagnetic fcc Ni, hcp Hf and N₂ molecules.", "The HfN in the mixture lies 39 meV per atom below a measured form, which is in space group Fm-3m (COD 1539063).", "The relaxed crystal is itself among the listed phases, one from our own calculations.", "No lower state came from starting with parallel or opposed spins."]}, "run_times": {"relaxation_and_ground_state": ["r²SCAN single point, 9 runs: from 6 s (5 atoms, 576 k-points, light settings) to 22 s (10 atoms, 256 k-points, spin-polarised, light settings) on 4 vCPUs (AMD EPYC), summing to 1.7 min.", "r²SCAN single point (10 atoms, 288 k-points, spin-polarised, light settings): 12 s on 16 vCPUs (AMD EPYC).", "r²SCAN relaxation (5 atoms, 800 k-points, 6 steps): 15 s on 4 vCPUs (AMD EPYC).", "r²SCAN relaxation (5 atoms, 1,728 k-points, 5 steps): 9 s on 16 vCPUs (AMD EPYC).", "r²SCAN single point with band energies (5 atoms, 800 k-points, bands at 313 k-points): 13 s on 4 vCPUs (AMD EPYC).", "r²SCAN single point with density of states (5 atoms, 486 k-points, 3,888-point k-mesh for the density of states): 10 s on 4 vCPUs (AMD EPYC).", "r²SCAN+SOC single point with density of states (5 atoms, 486 k-points, 3,888-point k-mesh for the density of states): 19 s on 16 vCPUs (AMD EPYC).", "Together these used 20 vCPU-minutes."]}}